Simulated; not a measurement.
{"formula": "Co4ZnSi3", "space_group": "R3", "property": "surface energy and work function", "of": {"face": "(1 1 -2 0)", "terminations": ["Si, with CoZn at 0.59 Å beneath it as cut", "Si, with CoSi at 0.55 Å beneath it as cut"]}, "method": {"name": "r²SCAN on a slab", "program": "dft", "known_error": "In our r²SCAN tests on four faces of Fe and Ni, work functions were 0.25 to 1.0 eV too low, and Fe's mean surface energy matched measurement; other magnets' are untested."}, "notes": ["The slab was started in the crystal's magnetic order, and no other was tried at the face.", "The surface stress is rough: in our test on one face of a metal, it went from 0.8 to 1.9 N/m with the mesh and the thickness.", "The moments are sizes, for each element's outermost atoms, however deep those lie. Each is within a sphere whose radius is about 0.4 of its atom's shortest bond, so a change in that bond at the face changes the value by that alone.", "The cut breaks 28.4 Co–Si (2.26 to 2.49 Å), 14.2 Co–Co (2.64 to 2.81 Å), 14.2 Zn–Si (2.72 to 2.73 Å) and 7.1 Co–Zn (2.39 to 2.46 Å) bonds per nm², for the two new faces together.", "The slab's two sides differ, so its energy and stress are their means, and any pair of numbers is in the order of the terminations.", "The slab is bare and stoichiometric. A learned potential (PET-OMat) chose its cut and starting positions, from which r²SCAN relaxed it, with its middle held. A reconstruction may have been missed, and no other thickness was tried.", "The remaining notes are on the crystal's structure and ground state.", "r²SCAN puts the magnetic metals Cr, Fe and Co too low in energy beside many of their compounds, so one that has been made can seem unstable, most of all where that element is among its competing phases.", "r²SCAN can give a metal moments that are too large, or that the real one lacks, and can choose the wrong order."], "structure": {"cell": {"a": 6.229, "c": 7.838}, "sites": [["Co", "3a", 0, 0, 0], ["Co", "9b", 0.0129, 0.2571, 0.466], ["Zn", "3a", 0, 0, 0.6966], ["Si", "9b", 0.1005, 0.7102, 0.9038]], "relaxed_in": "r²SCAN", "starting_structure": "a calculated one, made by putting other elements into a structure from the Materials Project or the Crystallography Open Database and relaxing it with the learned potential PET-OMat", "slab": {"atoms": 32, "thickness_A": 12.5, "surface_cell": {"a": 4.45, "b": 6.34, "gamma": 88.5}}}, "values": {"mean_surface_energy_J_per_m2": 2.3, "work_function_eV": [4.91, 5.21], "mean_tensile_surface_stress_averaged_over_directions_N_per_m": 2.4, "outer_atoms_move_out_from_slab_middle_A": [{"Si": -0.11}, {"Si": -0.03}], "moment_within_spheres_of_topmost_atoms_μB": [{"Co": 1.14}, {"Co": 0.91}], "their_moment_within_spheres_in_the_crystal_μB": [{"Co": 0.49}, {"Co": 0.69}]}, "ground_state": {"method": "r²SCAN", "program": "dft", "energy_above_hull_meV_per_atom": 31, "magnetic_order": "ferromagnetic"}, "run_times": {"this_property": ["The learned potential PET-OMat, first guess at the structure, which DFT may not use (8 atoms): 8 s on 4 vCPUs (AMD EPYC).", "The learned potential PET-OMat, screening and relaxations of candidate slabs, 3 runs (at most 96 atoms): from 76 s (1 face) to 2.9 min (13 faces) on 16 vCPUs (AMD EPYC), summing to 5.7 min.", "r²SCAN relaxation in a fixed cell, 4 runs (spin-polarised, cell with vacuum): from 3.4 min (32 atoms, 54 k-points, 7 steps) to 7.8 min (32 atoms, 54 k-points, 5 steps) on 16 vCPUs (Intel Xeon), summing to 21 min.", "r²SCAN single point, 5 runs (spin-polarised): from 42 s (8 atoms, 2,457 k-points) to 5.3 min (24 atoms, 169 k-points, cell with vacuum) on 16 vCPUs, summing to 17 min.", "r²SCAN single point, 2 runs (spin-polarised): 6 s (8 atoms, 2,535 k-points) and 10 s (32 atoms, 117 k-points, cell with vacuum) on one H100 GPU.", "Together these used 12 vCPU-hours and 16 s of an H100.", "These runs were for 4 cuts of its faces together."]}}